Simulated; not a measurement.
{"formula": "KCu2NbS4", "space_group": "Ama2", "property": "band gap", "method": {"name": "HSE06, without phonons or spin–orbit coupling, but for the values that name the coupling", "program": "dft", "known_error": "In our tests on nine compounds of Cu with an early transition metal, HSE06 was usually too wide, by 0.3 eV on average, and in two such oxides of Ag it was within 0.25."}, "notes": ["HSE06's band edges were sought on its k-mesh, at points where the ground state's bands lie at or near their edges, and where its own levels pointed to a narrower gap. So a place that symmetry doesn't fix is usually taken from those bands, and is only rough.", "Coordinates of k are in the reciprocal axes of the conventional cell."], "structure": {"cell": {"a": 7.448, "b": 18.413, "c": 5.502}, "sites": [["K", "4b", 0.25, 0.1787, 0], ["Cu", "4a", 0, 0, 0.272], ["Cu", "4b", 0.25, 0.3957, 0.2525], ["Nb", "4b", 0.25, 0.3887, 0.7524], ["S", "4b", 0.25, 0.2917, 0.4938], ["S", "4b", 0.25, 0.494, 0.5174], ["S", "8c", -0.0007, 0.1053, 0.4992]], "relaxed_in": "r²SCAN", "starting_structure": "a calculated one from the Materials Project"}, "values": {"band_gap_eV": 2.73, "gap_type": "indirect", "valence_top_at": "zone-boundary point k = (0, 1, 0)", "conduction_bottom_at": "near k = (0, 0, 0.47)", "least_direct_gap_eV": 2.76, "least_direct_gap_at": "zone-boundary point k = (0, 0.5, 0.5)", "band_gap_with_spin_orbit_eV": 2.73}, "ground_state": {"method": "r²SCAN", "program": "dft", "energy_above_hull_meV_per_atom": 0, "band_gap_eV": 1.94, "magnetic_order": "none"}, "notes_on_the_results": {"notes": ["Spin–orbit coupling doesn't change the gap in r²SCAN on this structure, and so is taken not to change HSE06's."]}, "run_times": {"this_property": ["HSE06 single point with band energies (16 atoms, 36 k-points, bands at 5 k-points): 44 s on 16 vCPUs (AMD EPYC).", "r²SCAN+SOC single point with band energies (16 atoms, 24 k-points, with a search for the band edges over many further k-points): 75 s on 16 vCPUs (AMD EPYC).", "Together these used 32 vCPU-minutes.", "Of these, the runs added for a study of the band edges with spin–orbit coupling (methods run: r²SCAN+SOC) used 20 vCPU-minutes.", "A calculation may also rest on runs that weren't added for it."]}}